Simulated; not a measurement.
{"formula": "Sr2PdHfO6", "space_group": "Fm-3m", "property": "relaxed structure and formation energy", "method": {"name": "r²SCAN", "program": "dft", "known_error": "On oxides and halides in our tests, it missed measured formation enthalpies by 0.07 eV per atom and volumes by 1% on average. Its competing phases and elements may have used any of our builds. Put on one zero, their energies agreed within 0.13 meV per atom in nine of ten, but about one magnetic run in fifty ended in another state."}, "notes": ["A learned potential took the relaxation's first steps, and DFT finished it. No distortion of lower symmetry was looked for, except any that an order of spins or orbitals brings, so the crystal may be unstable against one.", "The values with spin–orbit coupling rest on a further run, with no atom moved. All the others leave it out.", "The hull is built from a list of measured and predicted phases of these elements, in the same method. Most of those were relaxed by a learned potential and then loosely by DFT, which in a few left the potential's cell as it was.", "In our tests the cohesive energies of 22 transition metals missed by 0.4 eV per atom on average, and a compound carries its elements' errors in proportion.", "In our tests on compounds of Rh, Ir, Pd, Pt or Au with oxygen or a halogen, the gap in r²SCAN was typically 30 to 50% narrower than HSE06's, which may itself be too wide."], "caution": "Some of these results are doubtful; see the notes after them.", "structure": {"cell": {"a": 8.019}, "sites": [["Sr", "8c", 0.25, 0.25, 0.25], ["Pd", "4a", 0, 0, 0], ["Hf", "4b", 0.5, 0.5, 0.5], ["O", "24e", 0.246, 0, 0]], "relaxed_in": "r²SCAN", "before_relaxation": {"source": "a calculated one from the Alexandria database", "space_group": "Fm-3m", "cell": {"a": 8.098}, "sites": [["Sr", "8c", 0.25, 0.25, 0.25], ["Pd", "4a", 0, 0, 0], ["Hf", "4b", 0.5, 0.5, 0.5], ["O", "24e", 0.2473, 0, 0]]}}, "values": {"formation_energy_eV_per_atom": -2.632, "energy_above_hull_meV_per_atom": 14, "cohesive_energy_eV_per_atom": 5.74, "band_gap_eV": 1.81, "gap_is_direct": true, "least_direct_gap_eV": 1.81, "density_g_per_cm3": 7.16, "volume_Å3_per_atom": 12.89, "magnetic_order": "none", "formation_energy_with_spin_orbit_eV_per_atom": -2.634, "band_gap_with_spin_orbit_eV": 1.77, "least_direct_gap_with_spin_orbit_eV": 1.77, "dimensions_of_bonding": 3, "is_polar": false, "nearest_neighbours_Å": {"Pd–O": 1.97, "Hf–O": 2.04, "Sr–O": 2.84}, "neighbours": {"Sr": "12 O at 2.84 Å [SrO₁₂ cuboctahedron]", "Pd": "6 O at 1.97 Å [PdO₆ octahedron]", "Hf": "6 O at 2.04 Å [HfO₆ octahedron]", "O": "1 Pd at 1.97 Å, 1 Hf at 2.04 Å (Pd–O–Hf 180°) and 4 Sr at 2.84 Å"}, "shortest_distances_of_other_pairs_Å": {"Sr–Pd": 3.47, "Sr–Hf": 3.47}, "lowest_mixture_of_other_formulas": [{"formula": "SrHfO3", "space_group": "Pnma", "share_of_atoms": 0.5, "formation_energy_eV_per_atom": -3.652, "structure_is_from": "the Materials Project"}, {"formula": "Sr2Pd3O8", "space_group": "C2/m", "share_of_atoms": 0.3, "formation_energy_eV_per_atom": -1.389, "structure_is_from": "Alexandria"}, {"formula": "Sr7Pd4O15", "space_group": "Pc", "share_of_atoms": 0.2, "formation_energy_eV_per_atom": -1.985, "structure_is_by_analogy": true}], "energy_above_that_mixture_meV_per_atom": 8}, "notes_on_the_results": {"notes": ["Through its 12 O, Sr shares faces with 6 Sr, 4 Pd and 4 Hf, and corners with 12 Sr. Through its 6 O, Pd shares faces with 8 Sr, and corners with 6 Hf. Through its 6 O, Hf shares faces with 8 Sr, and corners with 6 Pd.", "The formation energy is relative to fcc Sr (ferromagnetic in r²SCAN, unlike the real metal; the moments lower that metal by about 8 meV per Sr atom), fcc Pd (ferromagnetic in r²SCAN, unlike the real metal; the moments lower that metal by about 10 meV per Pd atom), hcp Hf and O₂ molecules.", "The crystal lies 14 meV per atom above another structure of this formula, one built by analogy with a form of Sr₂HfSnO₆, in space group P2_1/c. That structure has a formation energy of −2.646 eV per atom and 12.8 Å³ per atom, and is listed with 20 atoms in its primitive cell. On its own mesh of k-points, that structure's gap is 1.7 eV in r²SCAN.", "No moments survive from a start with parallel spins.", "The band gap is direct, at X."]}, "run_times": {"relaxation_and_ground_state": ["The learned potential PET-MAD, first guess at the structure, which DFT may not use (10 atoms): 10 s on 4 vCPUs (Intel Xeon).", "r²SCAN single point, 3 runs (10 atoms): from 5 s (4×4×4 k-mesh) to 7 s (7×7×7 k-mesh) on 4 vCPUs (AMD EPYC), summing to 19 s.", "r²SCAN relaxation (10 atoms, 4×4×4 k-mesh, 5 steps): 8 s on 4 vCPUs (AMD EPYC).", "r²SCAN single point with band energies, 2 runs (10 atoms, 4×4×4 k-mesh): 5 s (bands at 4 k-points) and 8 s (bands at 33 k-points) on 4 vCPUs (AMD EPYC).", "r²SCAN+SOC single point with band energies (10 atoms, 4×4×4 k-mesh, bands at 8 k-points): 11 s on 4 vCPUs (AMD EPYC).", "Together these used 4.1 vCPU-minutes."]}}